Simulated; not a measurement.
{"formula": "K2Ag2CaCl6", "space_group": "C2/m", "property": "effective masses", "method": {"name": "r²SCAN+rVV10 without spin–orbit coupling or phonons, as the bare bands' conductivity masses, averaged over each edge's carriers at 300 K", "program": "The DFT code and BoltzTraP2 26.3.1", "known_error": "In our tests against HSE06 with spin–orbit coupling, r²SCAN's mean masses were 8% off for the electrons of 12 semiconductors and 13% off for the holes of nine, which were mostly too light."}, "notes": ["A carrier's mass is the harmonic mean over directions.", "The distance to the next band is the least at one k-point, among the states within 0.1 eV of the edge.", "Coordinates of k are in the reciprocal axes of the conventional cell.", "The remaining notes are on the crystal's structure and ground state.", "r²SCAN+rVV10 puts Cu's and Ag's filled d levels too high, so such a compound's gap is typically 1 to 2 eV too narrow, and can close."], "structure": {"cell": {"a": 13.6, "b": 7.286, "c": 7.022, "beta": 118.81}, "sites": [["K", "4i", 0.2426, 0, 0.6765], ["Ag", "4i", 0.423, 0, 0.2773], ["Ca", "2a", 0, 0, 0], ["Cl", "4i", 0.218, 0, 0.0887], ["Cl", "8j", 0.0671, 0.2542, 0.3214]], "relaxed_in": "r²SCAN+rVV10", "starting_structure": "a calculated one from the Alexandria database"}, "values": {"electron_mass_mₑ": 0.52, "electron_masses_by_direction_mₑ": {"at 14° from the normal to the bc plane": 0.46, "along b": 0.5, "at 14° from c": 0.61}, "electron_density_of_states_mass_mₑ": 0.51, "effective_density_of_conduction_states_at_300_K_per_cm3": 9.1e+18, "conduction_bottom_at": "Γ", "distance_to_the_next_conduction_band_eV": 1.65, "hole_mass_mₑ": 2.5, "hole_masses_by_direction_mₑ": {"along b": 1.4, "at 10° from a": 2.2, "at 10° from the normal to the ab plane": 22}, "hole_density_of_states_mass_mₑ": 3.4, "effective_density_of_valence_states_at_300_K_per_cm3": 1.6e+20, "valence_top_at": "zone-boundary point k = (0, 0, 0.5)", "distance_to_the_next_valence_band_eV": 0.06}, "ground_state": {"method": "r²SCAN+rVV10", "program": "dft", "energy_above_hull_meV_per_atom": 69, "magnetic_order": "none"}, "run_times": {"this_property": ["r²SCAN+rVV10 single point with band energies, 5 runs (11 atoms, 32 k-points): from 12 s (bands at 56 k-points) to 20 s (bands at 320 k-points) on 16 vCPUs (Intel Xeon), summing to 81 s.", "BoltzTraP2, band interpolation and Boltzmann transport (11 atoms, 3 bands, 526 irreducible k-points): 5 s on 4 vCPUs (AMD EPYC).", "Together these used 22 vCPU-minutes."]}}